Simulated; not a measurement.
{"formula": "K3CeU2Se6", "space_group": "C2/m", "property": "Bader charges", "method": {"name": "r²SCAN+rVV10, with Bader's analysis of the density", "program": "our DFT code", "known_error": "In our tests on over 100 crystals, our DFT code's and VASP's mean charges of an element differed by 0.01 e in the median, and by about 0.3 e at most, in perchlorates, where our DFT code's match a calculation with all the electrons."}, "notes": ["A Bader charge is not an oxidation state: in a salt it's usually smaller, and in an alloy it also counts how the atoms share the space.", "Our own script averages the atoms' charges, and gives any maximum of the density on a bond between two like atoms of a non-metal or metalloid to those atoms.", "The values leave out spin–orbit coupling.", "The remaining notes are on the crystal's structure and ground state.", "r²SCAN leaves the 4f electron of trivalent Ce at the Fermi level, which can make an insulator a metal. A partly filled 4f shell has several states in r²SCAN, and a calculation can end in one that is up to 0.1 eV per atom above the lowest.", "A partly filled 5f shell has several states in r²SCAN, and a calculation can end in one that is up to 0.1 eV per atom above the lowest, with another gap and another ranking of the magnetic orders.", "The ground state's moments on uranium are the spins alone, without the orbital moments that spin–orbit coupling brings. The real moments on uranium, and their order, may be quite different, or they may vanish.", "r²SCAN puts the filled 5f levels of uranium too high and the empty ones too low, so the real gap may be much wider than r²SCAN's.", "The ground state's two gaps alone don't show whether spin–orbit coupling has inverted the bands.", "With spin–orbit coupling a gap in r²SCAN+rVV10 is usually too narrow, unless the bands are inverted, so it needn't be nearer the real one than the gap without.", "r²SCAN+rVV10 can choose the wrong magnetic order, or give one to a crystal that really has none."], "caution": "Some of these results are doubtful; see the notes after them.", "values": {"mean_charges_e": null}, "structure": {"cell": {"a": 7.491, "b": 12.982, "c": 7.966, "beta": 108.29}, "sites": [["K", "2a", 0, 0, 0], ["K", "4g", 0, 0.3344, 0], ["Ce", "2d", 0, 0.5, 0.5], ["U", "4h", 0, 0.167, 0.5], ["Se", "4i", 0.2347, 0, 0.7135], ["Se", "8j", 0.2395, 0.3319, 0.7139]], "relaxed_in": "r²SCAN+rVV10", "starting_structure": "a calculated one from the Alexandria database"}, "ground_state": {"method": "r²SCAN+rVV10", "program": "our DFT code", "energy_above_hull_meV_per_atom": 0, "magnetic_order": "ferromagnetic", "kind_of_order_is_decided_in_this_method": false}, "notes_on_the_results": {"notes": ["A run for this analysis departs from the ground state's: a moment differs by 2.04 μB. So one of the two isn't converged, or they are in different states. For that reason its figures, which follow, don't count as the crystal's values.", "Bader charges, in e, as each element's mean: K +0.80, Ce +1.79, U +1.84 and Se −1.31.", "The atoms' regions have mean volumes, in Å³, of: K 21.5, Ce 21.6, U 23.0 and Se 39.3.", "The remaining notes are on the crystal's structure and ground state.", "The magnetic order is undecided, since an order that lay near or below parallel spins in rougher runs has no final run on this structure.", "Relaxing the crystal in its magnetic order failed or led to another order, so its structure is not its own minimum."]}, "run_times": {"this_property": ["Our DFT code, r²SCAN+rVV10 single point with Bader charges, with its SCF unconverged (24 atoms, 144 k-points, spin-polarised): 34 min on 16 vCPUs (Intel Xeon).", "Our DFT code, r²SCAN+rVV10 single point with Bader charges (24 atoms, 144 k-points, spin-polarised): 72 min on 32 vCPUs (Intel Xeon).", "Together these used 47 vCPU-hours."]}}